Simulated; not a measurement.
{"formula": "BaAu2SnSe4", "space_group": "I222", "property": "electronic permittivity and Born charges", "method": {"name": "HSE06 perturbation theory, with the ions held, on the structure from r²SCAN+rVV10", "program": "dft", "known_error": "In our tests of HSE06 on 19 crystals without moments, the electronic permittivity was typically 2% from the measured one, and at worst 35% too low."}, "notes": ["The indices and the reflectance, at normal incidence, hold well below the gap and above the vibrations, and the polarisability is by Clausius and Mossotti's relation. A single permittivity is a mean over directions, and the single index and the reflectance follow from the mean electronic permittivity. The principal indices are listed lowest first, and the birefringence is their spread.", "Tensors have x along a and y in the plane of a and b, and a Born tensor is that of the atom at its site's listed position, with a row for each direction of the field.", "The structure's stability wasn't tested in HSE06.", "The values leave out spin–orbit coupling."], "caution": "Some of these results are doubtful; see the notes after them.", "values": {"electronic_permittivity": 6.93, "refractive_index": 2.63, "principal_refractive_indices": [2.442, 2.622, 2.822], "birefringence": 0.381, "reflectance_below_the_gap": 0.202, "electronic_polarisability_Å3_per_formula_unit": 36.5, "electronic_permittivity_tensor": [[7.96, 0, 0], [0, 6.87, 0], [0, 0, 5.96]], "born_charges_e": [{"site": "Ba", "mean": 2.89, "tensor": [[2.27, 0, 0], [0, 3.08, 0], [0, 0, 3.32]]}, {"site": "Au", "mean": 0.51, "tensor": [[0.84, 0.31, 0], [0.32, 0.65, 0], [0, 0, 0.03]]}, {"site": "Sn", "mean": 2.89, "tensor": [[3.63, 0, 0], [0, 2.09, 0], [0, 0, 2.95]]}, {"site": "Se", "mean": -1.7, "tensor": [[-1.89, -0.51, 0.22], [-0.21, -1.62, 0.08], [-0.15, 0.05, -1.58]]}]}, "structure": {"cell": {"a": 6.83, "b": 8.052, "c": 8.375}, "sites": [["Ba", "2a", 0, 0, 0], ["Au", "4j", 0, 0.5, 0.1757], ["Sn", "2c", 0, 0, 0.5], ["Se", "8k", 0.2136, 0.1829, 0.3209]], "relaxed_in": "r²SCAN+rVV10", "starting_structure": "a calculated one, made by putting other elements into a structure from the Materials Project or the Crystallography Open Database and relaxing it with the learned potential PET-OMat"}, "ground_state": {"method": "r²SCAN+rVV10", "program": "dft", "energy_above_hull_meV_per_atom": 22, "magnetic_order": "none"}, "notes_on_the_results": {"notes": ["Those differ slightly, which adds to the error of any difference between the runs, and can by itself fail a check.", "The field's first k-mesh was too coarse, so HSE06's response is from a finer one.", "Where the gap without exact exchange is narrow or closed, as it is here, HSE06's electronic permittivity can be far off.", "The remaining notes are on the crystal's structure and ground state.", "The crystal lies 22 meV per atom above another structure of this formula, one built by analogy with a form of BaAu₂SnS₄, in space group C222_1.", "At its size, the gap in r²SCAN+rVV10 is typically 20 to 40% too narrow, by our tests, and can be under half the real one."]}, "run_times": {"this_property": ["HSE06 single point (8 atoms, 32 k-points): 16 s on 16 vCPUs (AMD EPYC).", "HSE06 DFPT permittivity and Born charges with their ground state (8 atoms, 32 k-points): 11 min on 16 vCPUs (AMD EPYC).", "r²SCAN DFPT permittivity and Born charges with their ground state (8 atoms, 32 k-points): 3.2 min on 4 vCPUs (AMD EPYC).", "r²SCAN DFPT permittivity and Born charges with their ground state (8 atoms, 108 k-points, further k-points of its own for the field's response): 33 s on 16 vCPUs (AMD EPYC).", "HSE06 DFPT permittivity and Born charges with their ground state (8 atoms, 5×5×5 k-mesh, further k-points of its own for the field's response): 2.9 min on 32 vCPUs (Intel Xeon).", "Together these used 4.9 vCPU-hours."]}}